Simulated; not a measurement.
{"material": "amorphous SiO₂/largely crystalline HfO₂ with an oxide layer of Al, at 3.6×10¹⁴ cations/cm²", "family": "thinner and thicker dipole layers between amorphous silica and largely crystalline hafnia", "design": {"dopant": "Al", "codopant": null, "share": 50, "cations": 4}, "added_cations_1e14_per_cm2": {"Al": 3.63}, "method": "Learned potentials made this structure. NEP89 quenched the two films, and PET-MAD relaxed them, and then, with every mass set to 25 u, melted the middle of the stack at 5000 K, held it at 3200 K for 4.5 ps, cooled it to 1400 K in 9 ps and then to 100 K, and relaxed it. r²SCAN at 500 eV (PAW, Γ point, dipole correction) then relaxed it for up to 12 steps, towards 0.12 eV/Å. Atoms tagged 0 stayed where the potentials put them, and those tagged 2 moved as one body. The undoped stacks' and crystalline oxides' values were calculated beforehand in the DFT code, with the same PAW files. A threshold shift is the vacuum step of a blank, which is the same stack with a layer of HfO₂, less this stack's. The blank's layer has as many cations as this one. What HSE06 adds to the blank is taken from a blank with eight. No cell was tested for whether bonds still join the silica to the hafnia.", "check_against_measurements": "At this dose the method failed its check. With La, Al and Y, mean shifts from the blank were 0.165 V off, where predicting no shift gives 0.166, though the three came out in the measured order. From the stack with no layer, which wasn't the check's zero, they were 0.05 V off. The measured values were interpolated or scaled from other doses, and the other elements and quantities are unchecked at this one. Measured with Al alone, in other stacks: +40 mV for each 10¹⁴/cm² (Suarez-Segovia et al., IEEE Electron Device Letters), and +0.12 V for 0.56 nm of its oxide (Zheng et al., IEEE Transactions on Electron Devices, 2022).", "limits": "There is no silicon channel, gate metal or fixed charge, and the layer was put at the interface by hand. The potentials have no explicit long-range electrostatics. PET-MAD's energies favour large dipoles more than r²SCAN's do, so it probably exaggerates differences between layers. The slab's free faces can set its gap. The melt's height is fixed by an assumed volume for each oxide, which the added thickness mostly repeats.", "note": "This is one small glass. Its step scatters from glass to glass by 0.6 to 1.2 V, depending on the layer, so only the mean of many is a prediction. A state's shares are as the DFT code divides it among the atoms, and another division would give other shares.", "zero_of_the_shifts": "The blank only adds HfO₂ to HfO₂, which should shift nothing, yet its vacuum step lies 0.21 ± 0.05 V from that of the stack with no layer, for an unknown cause. So the zero of these shifts is unsure by about that much, and those from the blank were mostly more negative than the measured ones.", "threshold_shift_of_all_cells_V": {"mean": 0.254, "standard_error": 0.081, "cells": 128, "mean_from_the_stack_with_no_layer": 0.468}, "r2SCAN": {"vacuum_step_hafnia_less_silica_eV": -2.506, "slab_gap_eV": 3.865, "highest_filled_state_shares": {"O": 0.96, "Si": 0.03, "Hf": 0.0, "Al": 0.01}, "lowest_empty_state_shares": {"O": 0.41, "Si": 0.0, "Hf": 0.58, "Al": 0.01}, "threshold_shift_V": 1.283, "largest_force_left_eV_per_angstrom": 0.651, "dopants": {"Al": {"effective_coordination_number": 4.33, "oxygen_bond_angstrom": 1.788, "share_of_its_oxygens_on_Si": 0.41, "share_of_its_oxygens_on_Hf": 0.71}}, "Si_O_Si_bridges": 42, "oxygens_on_one_Si": 12, "O_O_bonds": 0}, "structure_from_the_learned_potentials": {"cell_angstrom": [10.5, 10.5, 28.0], "elements": "O O Si O Si O Si O O O O Si O Si O O Si O O O O O O Si O O O O Si O O O Si Si Si O O Si O O Si O Si O O Si Si O O Si O Si Si O Si Si O O O O O O O O O O O Si O O Si Si Hf O O Hf O Hf Hf O O O O O O Hf O Hf O O O O O Hf Hf O Hf Hf O O Hf Hf O O Hf Hf Hf O O Hf O Hf O O O O O O Hf Hf O O O Hf O Hf O O O O O O O O O O O O Hf O O O Hf Hf Al Al O O O O Al Al O O", "tags": "1110001100010010101011111100111101111010010011000101000010111001101101012222221122122222112122221221112112112121112222121212112111211111211211211111111111", "positions_angstrom": [[6.915, 2.588, 10.727], [3.189, 5.615, 10.247], [0.35, 6.211, 11.067], [10.055, 2.446, 9.24], [4.059, 4.326, 6.29], [10.076, 6.903, 8.082], [3.072, 6.259, 11.717], [7.835, 1.178, 12.767], [9.13, 8.247, 6.204], [6.52, 6.773, 8.045], [8.006, 0.011, 6.136], [4.536, 8.812, 10.966], [5.602, 4.932, 6.224], [1.937, 6.441, 5.982], [0.994, 7.347, 10.055], [5.473, 0.71, 6.873], [7.008, 6.95, 15.669], [7.048, 4.171, 8.277], [3.43, 7.815, 11.627], [9.766, 10.467, 7.988], [9.278, 0.462, 10.491], [5.425, 7.936, 9.95], [3.827, 9.898, 9.974], [2.921, 0.723, 9.772], [4.947, 3.867, 9.829], [9.442, 6.477, 11.769], [3.003, 5.303, 5.444], [2.064, 6.485, 7.608], [8.748, 10.478, 13.376], [7.483, 5.462, 15.297], [2.119, 3.358, 9.561], [3.818, 5.466, 12.919], [3.913, 1.186, 6.717], [7.907, 6.48, 11.224], [6.578, 3.927, 9.834], [5.462, 9.33, 12.164], [1.501, 6.101, 12.225], [9.46, 9.825, 6.498], [6.261, 7.909, 14.656], [7.665, 1.368, 8.33], [1.809, 9.397, 6.24], [7.412, 5.089, 10.57], [6.841, 5.403, 7.222], [6.835, 9.361, 8.249], [8.024, 7.647, 10.059], [0.603, 3.277, 10.151], [6.793, 7.977, 9.104], [0.389, 10.054, 5.715], [3.007, 0.001, 6.007], [3.638, 1.47, 12.552], [3.948, 2.685, 5.998], [3.455, 4.294, 9.358], [1.074, 7.456, 8.443], [0.328, 6.162, 5.678], [9.141, 1.09, 9.005], [9.542, 6.713, 6.556], [5.224, 1.718, 12.764], [3.537, 4.511, 7.771], [3.431, 1.739, 10.959], [6.88, 3.526, 13.243], [0.147, 4.803, 10.298], [3.166, 1.264, 8.162], [1.465, 8.93, 7.803], [0.497, 2.409, 11.541], [3.081, 10.482, 12.873], [2.218, 7.992, 5.478], [10.308, 0.225, 12.801], [6.71, 2.211, 12.306], [8.254, 5.712, 6.442], [1.381, 0.35, 10.274], [6.946, 0.243, 7.379], [0.16, 0.802, 11.311], [9.935, 8.941, 22.118], [2.931, 2.443, 20.549], [8.18, 4.847, 22.545], [8.184, 1.033, 21.03], [9.93, 2.446, 20.546], [4.682, 1.033, 21.033], [1.687, 2.327, 15.297], [1.453, 0.232, 15.255], [2.932, 7.691, 20.533], [1.183, 10.085, 22.55], [4.696, 1.376, 18.795], [8.186, 10.09, 22.551], [9.934, 5.164, 20.73], [6.434, 8.942, 22.122], [6.432, 10.418, 20.741], [1.185, 6.279, 21.013], [1.646, 4.402, 15.582], [8.334, 3.894, 18.235], [4.68, 10.089, 22.556], [4.624, 8.994, 18.629], [9.938, 7.692, 20.53], [2.934, 3.697, 22.131], [6.433, 3.7, 22.126], [8.181, 2.404, 22.502], [3.032, 2.771, 18.517], [9.932, 3.698, 22.128], [9.935, 10.418, 20.734], [2.935, 6.206, 17.032], [3.0, 5.697, 14.692], [6.345, 3.917, 15.036], [4.684, 2.402, 22.506], [4.674, 6.53, 18.932], [6.393, 7.903, 18.449], [1.183, 1.032, 21.028], [9.902, 2.682, 18.417], [1.234, 1.26, 18.889], [1.183, 7.643, 22.489], [4.727, 10.491, 17.25], [1.184, 4.841, 22.546], [9.95, 7.61, 18.223], [2.767, 7.611, 14.647], [8.143, 6.921, 18.937], [6.433, 5.165, 20.725], [8.186, 7.649, 22.484], [6.428, 2.444, 20.546], [2.935, 5.162, 20.732], [2.858, 7.875, 18.443], [8.184, 6.282, 21.011], [2.811, 2.398, 13.662], [4.685, 4.846, 22.547], [5.9, 6.67, 16.902], [2.933, 8.94, 22.121], [1.125, 8.892, 18.615], [0.978, 10.478, 17.292], [1.179, 2.398, 22.503], [6.45, 2.528, 16.462], [4.664, 10.356, 15.307], [0.048, 1.906, 16.66], [6.435, 7.694, 20.532], [2.86, 9.466, 16.973], [8.623, 0.048, 14.997], [4.623, 4.843, 15.598], [1.27, 3.843, 18.241], [8.223, 9.064, 12.909], [4.687, 7.648, 22.484], [8.092, 7.842, 16.504], [6.73, 2.765, 18.409], [2.933, 10.416, 20.737], [10.458, 6.392, 16.808], [2.96, 1.843, 16.746], [4.684, 6.28, 21.011], [3.019, 9.574, 14.612], [4.584, 5.518, 17.398], [6.649, 8.364, 13.001], [9.661, 9.573, 17.377], [6.835, 6.786, 12.337], [4.662, 3.942, 18.229], [8.218, 1.422, 18.848], [1.282, 5.389, 17.308], [8.188, 9.638, 16.377], [1.246, 6.429, 18.922], [6.678, 9.765, 17.392]]}, "structure_after_r2SCAN": {"cell_angstrom": [10.5, 10.5, 28.0], "elements": "O O Si O Si O Si O O O O Si O Si O O Si O O O O O O Si O O O O Si O O O Si Si Si O O Si O O Si O Si O O Si Si O O Si O Si Si O Si Si O O O O O O O O O O O Si O O Si Si Hf O O Hf O Hf Hf O O O O O O Hf O Hf O O O O O Hf Hf O Hf Hf O O Hf Hf O O Hf Hf Hf O O Hf O Hf O O O O O O Hf Hf O O O Hf O Hf O O O O O O O O O O O O Hf O O O Hf Hf Al Al O O O O Al Al O O", "tags": "1110001100010010101011111100111101111010010011000101000010111001101101012222221122122222112122221221112112112121112222121212112111211111211211211111111111", "positions_angstrom": [[7.208, 2.775, 10.697], [3.321, 5.669, 10.266], [0.397, 6.199, 11.058], [10.055, 2.446, 9.24], [4.059, 4.326, 6.29], [10.076, 6.903, 8.082], [3.105, 6.363, 11.71], [8.234, 1.472, 12.769], [9.13, 8.247, 6.204], [6.52, 6.773, 8.045], [8.006, 0.011, 6.136], [4.569, 8.881, 11.118], [5.602, 4.932, 6.224], [1.937, 6.441, 5.982], [1.018, 7.331, 10.044], [5.473, 0.71, 6.873], [7.906, 7.14, 15.562], [7.048, 4.171, 8.277], [3.318, 7.95, 11.52], [9.766, 10.467, 7.988], [9.376, 0.43, 10.463], [5.565, 8.046, 10.156], [4.083, 10.072, 10.119], [3.051, 0.778, 9.762], [4.999, 3.876, 9.84], [9.5, 6.535, 11.762], [3.003, 5.303, 5.444], [2.064, 6.485, 7.608], [9.084, 10.725, 13.389], [8.409, 5.685, 15.074], [2.106, 3.48, 9.523], [4.053, 5.816, 12.904], [3.913, 1.186, 6.717], [7.98, 6.604, 11.203], [6.62, 4.03, 9.834], [5.298, 9.202, 12.597], [1.569, 6.054, 12.168], [9.46, 9.825, 6.498], [6.583, 7.727, 14.817], [7.665, 1.368, 8.33], [1.809, 9.397, 6.24], [7.303, 5.29, 10.56], [6.841, 5.403, 7.222], [6.835, 9.361, 8.249], [8.093, 7.719, 10.002], [0.612, 3.297, 10.124], [6.793, 7.977, 9.104], [0.389, 10.054, 5.715], [3.007, 0.001, 6.007], [3.94, 1.749, 12.365], [3.948, 2.685, 5.998], [3.497, 4.337, 9.368], [1.074, 7.456, 8.443], [0.328, 6.162, 5.678], [9.141, 1.09, 9.005], [9.542, 6.713, 6.556], [5.562, 1.681, 12.43], [3.537, 4.511, 7.771], [3.514, 1.94, 10.822], [7.009, 3.66, 13.258], [0.08, 4.794, 10.32], [3.166, 1.264, 8.162], [1.465, 8.93, 7.803], [0.606, 2.376, 11.478], [3.335, 10.841, 12.84], [2.218, 7.992, 5.478], [10.559, 0.102, 12.65], [7.012, 2.364, 12.254], [8.254, 5.712, 6.442], [1.541, 0.324, 10.212], [6.946, 0.243, 7.379], [0.312, 0.771, 11.206], [11.196, 9.545, 22.108], [4.192, 3.047, 20.539], [9.441, 5.451, 22.535], [9.444, 1.637, 21.02], [11.19, 3.05, 20.536], [5.943, 1.637, 21.023], [2.798, 2.918, 15.328], [2.63, 0.82, 15.308], [4.192, 8.295, 20.523], [2.444, 10.689, 22.54], [5.904, 1.858, 18.802], [9.447, 10.694, 22.541], [11.194, 5.768, 20.72], [7.694, 9.546, 22.112], [7.692, 11.022, 20.731], [2.445, 6.883, 21.003], [2.933, 5.024, 15.63], [9.484, 4.377, 18.075], [5.94, 10.693, 22.546], [5.879, 9.547, 18.515], [11.199, 8.296, 20.52], [4.194, 4.301, 22.121], [7.693, 4.304, 22.116], [9.441, 3.008, 22.492], [4.248, 3.228, 18.476], [11.192, 4.302, 22.118], [11.195, 11.022, 20.724], [4.232, 6.774, 17.072], [4.297, 6.327, 14.773], [7.299, 4.076, 15.087], [5.945, 3.006, 22.496], [5.895, 7.103, 18.943], [7.597, 8.371, 18.408], [2.444, 1.636, 21.018], [11.112, 3.277, 18.391], [2.487, 1.811, 18.855], [2.444, 8.247, 22.479], [6.002, 11.054, 17.087], [2.444, 5.445, 22.536], [11.274, 8.132, 18.277], [3.583, 8.145, 14.755], [9.408, 7.56, 18.878], [7.694, 5.769, 20.715], [9.446, 8.253, 22.474], [7.689, 3.048, 20.536], [4.195, 5.766, 20.722], [4.122, 8.488, 18.41], [9.444, 6.886, 21.001], [3.425, 2.86, 13.467], [5.945, 5.45, 22.537], [7.269, 6.854, 17.061], [4.193, 9.544, 22.111], [2.354, 9.474, 18.621], [2.131, 10.993, 17.253], [2.439, 3.002, 22.493], [7.4, 2.677, 16.562], [5.815, 10.754, 15.159], [1.202, 2.464, 16.671], [7.696, 8.299, 20.522], [4.064, 10.08, 16.972], [9.383, 0.541, 14.942], [5.772, 5.133, 15.737], [2.505, 4.393, 18.243], [8.234, 9.394, 13.21], [5.947, 8.252, 22.474], [9.009, 8.226, 15.97], [7.915, 3.228, 18.424], [4.194, 11.02, 20.727], [11.622, 6.83, 16.899], [4.257, 2.462, 16.636], [5.944, 6.885, 21.001], [4.091, 10.027, 14.479], [5.813, 5.965, 17.491], [6.81, 8.468, 13.193], [10.854, 9.897, 17.16], [7.021, 6.984, 12.388], [5.894, 4.434, 18.367], [9.477, 1.969, 18.879], [2.562, 5.93, 17.289], [9.321, 9.94, 16.229], [2.535, 7.006, 18.922], [7.92, 10.172, 17.347]]}, "run_times": ["melt and quench of 2 cells with the learned potential PET-MAD, 64 runs (154 atoms): 1,910 to 7,190 s each on 4 vCPUs (AMD EPYC, Intel Xeon).", "r²SCAN relaxation, 128 runs (154 atoms): 103 to 840 s each on 16 vCPUs (AMD EPYC, Intel Xeon).", "HSE06 single point, 4 runs (154 atoms): 361 to 595 s each on 16 vCPUs (AMD EPYC)."]}